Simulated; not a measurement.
{"formula": "Fe8Al2Si", "space_group": "C2/m", "property": "surface energy and work function", "of": {"face": "(5 1 -1)", "termination": "Fe8Al2Si, with Fe8Al2Si at 2.05 Å beneath it as cut"}, "method": {"name": "r²SCAN on a slab", "program": "dft", "known_error": "In our r²SCAN tests on four faces of Fe and Ni, work functions were 0.25 to 1.0 eV too low, and Fe's mean surface energy matched measurement; other magnets' are untested."}, "notes": ["The slab was started in the crystal's magnetic order, and no other was tried at the face.", "The surface stress is rough: in our test on one face of a metal, it went from 0.8 to 1.9 N/m with the mesh and the thickness.", "The moments are sizes, for each element's outermost atoms, however deep those lie. Each is within a sphere whose radius is about 0.4 of its atom's shortest bond, so a change in that bond at the face changes the value by that alone.", "The cut breaks 28.0 Fe–Fe (2.41 to 2.90 Å), 18.7 Fe–Al (2.50 to 2.83 Å), 9.3 Fe–Si (2.51 to 2.78 Å) and 1.6 Al–Al (2.94 Å) bonds per nm², for the two new faces together.", "The slab is bare and stoichiometric. A learned potential (PET-OMat) chose its cut and starting positions, from which r²SCAN relaxed it. A reconstruction may have been missed, and no other thickness was tried.", "The remaining notes are on the crystal's structure and ground state.", "r²SCAN puts the magnetic metals Cr, Fe and Co too low in energy beside many of their compounds, so one that has been made can seem unstable, most of all where that element is among its competing phases.", "r²SCAN can give a metal moments that are too large, or that the real one lacks, and can choose the wrong order."], "values": {"surface_energy_J_per_m2": 2.08, "work_function_eV": 4.71, "tensile_surface_stress_averaged_over_directions_N_per_m": 1.9, "outer_atoms_move_out_from_slab_middle_A": {"Fe": {"least": -0.18, "greatest": 0.01}, "Al": 0.19, "Si": -0.01}, "moment_within_spheres_of_topmost_atoms_μB": {"Fe": {"least": 2.63, "greatest": 2.96}}, "their_moment_within_spheres_in_the_crystal_μB": {"Fe": 2.56}}, "structure": {"cell": {"a": 11.955, "b": 4.052, "c": 6.144, "beta": 117.67}, "sites": [["Fe", "4i", 0.0858, 0, 0.4488], ["Fe", "4i", 0.1803, 0, 0.8983], ["Fe", "4i", 0.3632, 0, 0.8289], ["Fe", "4i", 0.4638, 0, 0.2704], ["Al", "4i", 0.2807, 0, 0.3632], ["Si", "2a", 0, 0, 0]], "relaxed_in": "r²SCAN", "starting_structure": "a calculated one from the Alexandria database", "slab": {"atoms": 66, "thickness_A": 12.3, "surface_cell": {"a": 7.36, "b": 8.74, "gamma": 93.5}}}, "ground_state": {"method": "r²SCAN", "program": "dft", "energy_above_hull_meV_per_atom": 41, "magnetic_order": "ferromagnetic"}, "run_times": {"this_property": ["The learned potential PET-OMat, first guess at the structure, which DFT may not use (11 atoms): 8 s on 4 vCPUs (AMD EPYC).", "The learned potential PET-OMat, screening and relaxations of candidate slabs, 4 runs: from 44 s (at most 96 atoms, 1 face) to 3.1 min (at most 96 atoms, 18 faces) on 16 vCPUs (AMD EPYC), summing to 5.4 min.", "r²SCAN relaxation in a fixed cell (66 atoms, 25 k-points, spin-polarised, cell with vacuum, 12 steps): 15 s on one H100 GPU.", "r²SCAN relaxation in a fixed cell, 2 runs (66 atoms, 24 k-points, spin-polarised, cell with vacuum, 5 steps): 3.6 min each on 16 vCPUs.", "r²SCAN single point, 4 runs (spin-polarised): from 3.0 min (11 atoms, 1,728 k-points) to 7.0 min (66 atoms, 56 k-points, cell with vacuum) on 16 vCPUs, summing to 19 min.", "r²SCAN single point, 2 runs (11 atoms, spin-polarised): 3.1 min (1,792 k-points) and 3.2 min (1,728 k-points) on 4 vCPUs (Intel Xeon 6975P-C).", "Together these used 8.9 vCPU-hours and 15 s of an H100.", "These runs were for 3 cuts of its faces together."]}}